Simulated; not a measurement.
{"film": "amorphous InGaZnO₄", "defect": "one added H", "method": "Plane-wave PAW DFT in VASP 6.6.1, with the potentials In_d, Ga_d_GW, Zn, O and H, at 450 eV, in a periodic amorphous cell of about 72 metal atoms, made self-consistent at the one k-point (¼, ¼, ¼). Each run begins with a rough one in PBEsol, which in a charged cell gives a BRMIX warning, as it starts from neutral atoms. Every run is a single point at a structure that r²SCAN relaxed in our DFT code, in a cell that a learned potential had quenched. A defect's structure is a minimum from a search about one site. It needn't be the lowest there, nor its charge the stable one. The cell has one defect for about 100 O, and a uniform background cancels any charge. Its O are matched to the perfect film's by the least movement, which also names any vacant site, and a distance from the defect is from the nearest of that site and its H. r²SCAN and LAK are meta-GGAs, and HSE06 is a screened hybrid. A shift is a core electron's binding energy, as XPS sees it, less its element's mean in the perfect cell. An initial-state shift has no hole, and is that of the depth of r²SCAN's 1s level, for the metals too. A shift with the hole comes from the cost in total energy of taking an electron from one atom's O 1s, In 3d, Ga 2p or Zn 2p shell and out of the cell, while the valence electrons relax, without spin, and the atoms and the other core electrons are held. That cost less the 1s level's depth is set against its mean over eight O, or two atoms of that metal, drawn at random from the perfect cell, and the difference is added to the initial-state shift. A defect's cell is aligned with the perfect one on the levels of the half of the atoms that lie furthest from the defect. The atoms described are any hydroxyl's O, the nearest metal to any H on metal and, where electrons are trapped, the nearby metal or pair of metals whose spheres gain most s electrons in r²SCAN. Beside an H, those must also match the metals that hold the electrons in our DFT code. If that leaves no O or no metal, the most changed one is added, which is that within 4 Å whose 1s level the defect moves most, up or down. In, Ga and Zn count as bonded to O within 2.65, 2.35 and 2.5 Å, and to H within 2.45, 2.2 and 2.25, and H to O within 1.3.", "film's_making": "The film is modelled by 8 cubic, periodic and stoichiometric cells of 168 atoms, with no surface and no hydrogen of their own. A learned potential cooled each from a melt, at 10 K/ps from 1,900 to 700 K, at no pressure. r²SCAN relaxed the cells to zero pressure, though a cube keeps a shear stress of about 1 GPa, and aged them: it put a vacancy (neutral, and +2) or a proton at each O, or a hydride beside each metal atom, relaxed, undid that and relaxed again, and kept any form that was over 0.04 eV lower with no O–O or metal–metal bond. A wider search can still find lower ones. A sputtered or ALD film isn't made so, and its structure may differ.", "known_errors": "An initial-state shift can have the wrong sign beside a defect: in our first 450 or so defects, r²SCAN's hole added 0.4 to 1.0 eV at a hydroxyl, and took 0.3 to 1.0 eV from a metal with trapped electrons, 0.2 ± 0.1 from a hydride's metal and 0.1 ± 0.2 from an O beside a vacancy. Beside a charged defect that was alone, with no free carriers, the shifts would be roughly 0.2 eV higher for each positive charge and lower for each negative one, which can be 100% of them, and that isn't added. The few drawn atoms leave the zero of the shifts with a hole unsure by about 0.04 eV, or 8% of a shift of 0.5 eV. In five defects' cells, a cutoff of 600 eV or four k-points moved r²SCAN's shifts by at most 0.01 eV, or 2% of their mean size. Between gases, such shifts were within about 5% of those of PySCF with all electrons, though each metal had only two or three gases. No larger cell was tried, and no second code has repeated a film.", "lab_check": "Against hydroxyls' measured O 1s shifts in eight crystalline hydroxides and oxyhydroxides, r²SCAN's were 14% (0.16 eV) off on average, mostly too small, which passes our bar of 25%. LAK's and HSE06's were 12% off. In amorphous InGaZnO₄, ZnGa₂O₄ and ZnAl₂O₄, seven separations of O 1s from a metal's line, less the same in that metal's own oxide, were 92% (0.23 eV) off in r²SCAN, which misses that bar, though the sources themselves scatter by 0.1 to 0.3 eV. The shifts of metal–metal bonds in GaSe and InSe had the right sign and were 33% too small, but are too few for a test. No shift at a vacancy or a hydride was checked.", "series": "XPS shifts: added H atoms in amorphous InGaZnO₄", "cell": {"name": "cell 5, site 96", "atoms_with_no_defect": "In24 Ga24 Zn24 O96", "side_Å": 12.84, "film's_density_g/cm³": 5.84}, "charge": "+1", "hydrogen_is": "a hydroxyl", "atoms_within_4_Å_of_the_defect_or_described_below,_by_their_numbers_in_this_cell,_xyz_in_Å": "H 168: 0.00 0.00 0.00; O 75: -0.29 0.91 -0.22; O 107: 1.35 -1.23 0.31; Ga 27: 0.93 1.88 0.86; Ga 45: 1.69 -0.85 -1.50; Zn 67: -1.89 0.99 -1.47; Zn 49: 0.04 -2.19 1.40; O 141: -1.41 -0.69 2.11; O 108: 0.23 -1.33 -2.49; O 165: 1.18 1.03 2.43; Ga 29: -2.69 -0.75 0.82; O 91: -2.27 -1.81 -0.64; O 105: 2.27 0.80 -2.03; Zn 62: -0.62 0.77 3.16; O 162: -3.29 0.78 0.05; Zn 50: -0.88 -2.85 -1.71; O 96: 2.45 2.55 0.10; O 126: 0.07 3.43 1.34; O 74: 0.16 -3.69 -0.31; O 121: -1.59 2.88 -1.89; Zn 59: 2.08 -3.28 -0.15; In 14: 2.16 -0.55 3.29", "about_this_form": ["A wider search in r²SCAN has since found a lower form at this site and charge."], "atoms": [{"line": "O 1s of atom 75", "is": "a hydroxyl's O", "neighbours_(and_how_many_O_each_metal_has)": "Ga at 1.89 Å (4 O), Zn at 2.03 Å (4 O); H at 0.984 Å", "from_the_defect_Å": 0.98, "in_the_perfect_film": "Ga at 1.85 Å (4 O), Ga at 1.94 Å (4 O), Zn at 1.96 Å (4 O)", "moved_from_there_Å": 0.29, "initial-state_shift_in_r²SCAN_eV": 0.79, "of_which_the_change_from_the_perfect_film_eV": 0.94, "shift_with_the_hole_eV": {"r²SCAN": 1.46, "LAK": 1.6, "HSE06": 1.48}}, {"line": "Zn 2p of atom 59", "is": "the most changed metal within 4 Å", "neighbours": "O at 1.97, 1.99, 2.02, 2.23 and 2.33 Å; nearest metal Zn at 2.78 Å", "from_the_defect_Å": 3.89, "in_the_perfect_film": "O at 1.92, 1.99, 2.03 and 2.07 Å; nearest metal Zn at 2.78 Å", "moved_from_there_Å": 0.13, "initial-state_shift_in_r²SCAN_eV": 0.08, "of_which_the_change_from_the_perfect_film_eV": 0.6, "shift_with_the_hole_eV": {"r²SCAN": -0.01, "LAK": -0.02, "HSE06": -0.01}}], "other_atoms_within_4_Å": {"columns": "the atom (and its neighbours), its distance from the defect in Å, its initial-state shift in r²SCAN, and the change in that from the perfect film, in eV", "rows": ["O 107 (GaZn2) 1.85 -0.49 0.08", "Ga 27 (4 O) 2.27 0.04 0.22", "Ga 45 (4 O) 2.41 -0.20 0.22", "Zn 67 (4 O) 2.58 0.54 0.17", "Zn 49 (5 O) 2.60 0.15 0.07", "O 141 (GaZn3) 2.62 -0.02 0.03", "O 108 (InGaZn) 2.83 -0.33 0.10", "O 165 (InGaZn) 2.89 -0.08 0.07", "Ga 29 (4 O) 2.92 0.00 0.06", "O 91 (InGaZn2) 2.97 0.09 0.08", "O 105 (Ga2Zn) 3.15 -0.19 0.24", "Zn 62 (4 O) 3.31 -0.08 0.01", "O 162 (InGa2Zn, was Ga2Zn) 3.39 0.71 0.12", "Zn 50 (5 O) 3.44 -0.34 0.11", "O 96 (InGa2Zn) 3.54 0.49 0.13", "O 126 (In2Ga) 3.69 -0.09 0.06", "O 74 (InZn3) 3.71 -0.52 0.16", "O 121 (In2Zn) 3.80 0.36 0.07", "In 14 (5 O) 3.97 0.33 -0.01"]}, "initial-state_shifts_in_r²SCAN_of_the_cell's_95_O_other_than_a_hydroxyl's": {"mean_change_from_the_perfect_film_of_the_11_within_4_Å_eV": 0.1, "greatest_eV": {"here": 0.72, "at_the_same_sites_in_the_perfect_film": 0.68}, "number_over_+0.8_eV": {"here": 0, "at_the_same_sites_in_the_perfect_film": 0}}, "rough_addition_to_the_shifts_beside_the_defect_if_it_were_alone,_with_no_background_or_free_carriers,_as_a_point_charge_in_the_film's_calculated_static_permittivity_eV": 0.2, "mean_seconds_for_one_hole_on_16_vCPUs,_with_the_last_two_starting_from_r²SCAN's_orbitals": {"the start in PBEsol": 246, "r²SCAN": 336, "LAK": 428, "HSE06": 2631}, "run_times": ["r²SCAN ground state, with core levels and field gradients, in VASP, 2 runs (168 to 169 atoms): 502 to 1,062 s each on 16 vCPUs (AMD EPYC).", "single points with a core hole in r²SCAN, then LAK, then HSE06, in VASP, 2 runs (169 atoms): 3,638 to 3,645 s each on 16 vCPUs (Intel Xeon).", "LAK ground state, with core levels and field gradients, in VASP (169 atoms): 969 s on 16 vCPUs (AMD EPYC).", "HSE06 ground state, with core levels and field gradients, in VASP (169 atoms): 3,443 s on 16 vCPUs (Intel Xeon)."]}